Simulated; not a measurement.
{"subject": "Diffusion of Ru in place of Al, with one Al vacancy, along the Σ5 (310)[001] symmetric tilt boundary of CuAl2 (θ phase)", "series": ["Vacancies, alone or with a guest, diffusing along the Σ5 (310)[001] symmetric tilt boundary of CuAl2 (θ phase), in which the moving element changes", "Diffusion of Ru in place of Al, with one Al vacancy, along grain boundaries of CuAl2 (θ phase), in which the boundary changes"], "method": "Plane-wave PAW r²SCAN, at a cutoff of 450 eV, with no spin–orbit coupling, zero-point energy, tunnelling or entropy. The periodic cell has 168 sites and one defect, 9.6 Å from its images. Its size is fixed, as are the atoms at its second boundary, 13.4 Å away. The perfect crystal's cell has 96 sites, and meshes that are about as dense. A learned potential proposed the defect's forms and the hops between them, some of several atoms at once, within about 4.5 Å of the boundary. An optimiser of ours then relaxed on r²SCAN's forces the forms that might be lowest, and the forms and saddles of the lowest routes, aiming at 0.03 eV/Å, on 4 k-points and with a Gaussian smearing of 0.25 eV. It passed by those of the host's hops that the potential, corrected by the case's DFT results, put about 0.3 eV or more under their route's top. Hops in which atoms pass from site to site in a ring round the cell, or that take an antisite about half its width from the rest of the defect, were left out. Each relaxed hop was traced from end to end, in steps that move no atom by more than about 1 Å, so a short one may have no points but its ends and its top. No frequencies were calculated. Each energy is a single point on 23 k-points, with a search for lower electronic states, extrapolated from a smearing of 0.15 eV. There the program solves a few k-points and interpolates to the rest, and the search's trials take a coarser mesh. The other methods are such single points on r²SCAN's deciding structures, on 23 k-points, scaled to their own volume of CuAl2: PBEsol (360 eV, lengths × 1.0011) and RPBE (360 eV, lengths × 1.0199). Lengths, charges and moments are r²SCAN's. A route is a chain of hops that carries Ru on without end, at least partly along the named direction, and its migration barrier is its highest point over that defect's lowest form. A guest and its vacancy or extra atom travel together, within about half the cell's width, so routes on which they part are left out. Of the host's atoms only Al was sent from site to site, so forms and routes with antisites weren't sought, though any that turned up count. They could raise or lower the barrier. Each migration barrier counts from the lowest state in its own cell, so where the boundary binds the mover it can have a higher one than the crystal and still carry more.", "known_errors": "In random cases without a gap, a second search, twice as hard and on another potential, changed the easiest direction's value by 0.03 eV on average (2% of the mean value), and by over 0.1 eV in 4 of 32, and the other direction's by 0.02 eV on average (1% of the mean value), and by over 0.1 eV in 3 of 32. In tests, mostly of metals' grain boundaries, a new search in a cell of about twice the area changed the easiest direction's value by 0.15 eV on average (8% of the mean value), and by over 0.1 eV in 7 of 12, and the other direction's by 0.13 eV on average (6% of the mean value), and by over 0.1 eV in 3 of 11. One ordered boundary or interface at 0 K isn't a real one, which is more disordered and has many routes. ", "lab_check": "Too few measurements could be compared to pass or fail our migration barriers in conducting compounds. The mean error of r²SCAN was 1.56 eV for 3 loosely measured activation energies of guests in films of TiN (205% of their size, with all of ours too high). Such measurements disagree widely, and a film may have open gaps between its grains.", "clean_boundary": {"method": "r²SCAN", "crystal": "θ phase", "sigma": 5, "disorientation_deg": 36.87, "energy_J_m2": 0.273, "excess_volume_A": 0.07, "work_of_separation_J_m2": 2.49, "roomiest_hole_radius_A": 1.96, "roomiest_hole_radius_in_the_bulk_A": 1.85, "repeat_in_coincidence_cells": 1, "found_by": "A search of 829 trials on interatomic potentials, ranked by the learned PET-MAD, varied the grains' slide, the boundary's number of atoms and its repeat, at the crystal's composition. r²SCAN relaxed the lowest candidates, and this is the lowest of those that ended soundly, or the simplest that ties with it."}, "in_the_perfect_crystal": [{"defect": "Ru in place of Al, with one Al vacancy", "searched": {"PET-MAD": {"starts": 122, "forms": 25, "paths": 43}, "r²SCAN": {"forms": 11, "paths": 1}}, "forms": [{"form": "A", "Ru": {"neighbours_A": {"Al": [2.44, 2.78, 2.79, 2.8, 2.8, 2.82, 2.85, 2.93], "Cu": [2.71, 2.72, 2.76, 2.77]}, "next_atom_beyond_those_A": 3.49, "Voronoi_volume_A3": 15.2, "from_the_nearest_Al_site_A": 0.33, "Bader_charge_e": -1.69, "moment_muB": 0.0}, "emptiest_Al_site_before_it_was_emptied": {"neighbours_A": {"Cu": [2.56, 2.56, 2.56, 2.56], "Al": [2.7, 2.85, 2.85, 3.07, 3.07, 3.07, 3.07, 3.19, 3.19, 3.19, 3.19]}, "next_atom_beyond_those_A": 4.24, "Voronoi_volume_A3": 15.6}, "nearest_atom_to_that_site_now_A": 2.56, "Ru_to_that_A": 3.1, "over_the_lowest_form_eV": {"r²SCAN": 0.0}}, {"form": "B", "Ru": {"neighbours_A": {"Al": [2.46, 2.74, 2.74, 2.88, 2.89, 2.9, 2.9, 2.97, 2.99], "Cu": [2.71, 2.71, 2.71, 2.72]}, "next_atom_beyond_those_A": 3.4, "Voronoi_volume_A3": 14.9, "from_the_nearest_Al_site_A": 0.27, "moment_muB": 0.0}, "emptiest_Al_site_before_it_was_emptied": {"neighbours_A": {"Cu": [2.56, 2.56, 2.56, 2.56], "Al": [2.7, 2.85, 2.85, 3.07, 3.07, 3.07, 3.07, 3.19, 3.19, 3.19, 3.19]}, "next_atom_beyond_those_A": 4.24, "Voronoi_volume_A3": 15.6}, "nearest_atom_to_that_site_now_A": 2.56, "Ru_to_that_A": 5.37, "over_the_lowest_form_eV": {"r²SCAN": 0.06}}, {"form": "C", "Ru": {"neighbours_A": {"Al": [2.45, 2.74, 2.8, 2.85, 2.86, 2.92, 2.92, 2.99, 3.0], "Cu": [2.72, 2.73, 2.74, 2.74]}, "next_atom_beyond_those_A": 3.43, "Voronoi_volume_A3": 15.0, "from_the_nearest_Al_site_A": 0.29, "Bader_charge_e": -1.56, "moment_muB": 0.0}, "emptiest_Al_site_before_it_was_emptied": {"neighbours_A": {"Cu": [2.56, 2.56, 2.56, 2.56], "Al": [2.7, 2.85, 2.85, 3.07, 3.07, 3.07, 3.07, 3.19, 3.19, 3.19, 3.19]}, "next_atom_beyond_those_A": 4.24, "Voronoi_volume_A3": 15.6}, "nearest_atom_to_that_site_now_A": 2.59, "Ru_to_that_A": 5.42, "over_the_lowest_form_eV": {"r²SCAN": 0.08}}, {"form": "D", "Ru": {"neighbours_A": {"Al": [2.41, 2.74, 2.74, 2.75, 2.93, 2.93, 2.97, 2.97], "Cu": [2.71, 2.71, 2.77, 2.77]}, "next_atom_beyond_those_A": 3.56, "Voronoi_volume_A3": 15.6, "from_the_nearest_Al_site_A": 0.44, "Bader_charge_e": -1.61, "moment_muB": 0.0}, "emptiest_Al_site_before_it_was_emptied": {"neighbours_A": {"Cu": [2.56, 2.56, 2.56, 2.56], "Al": [2.7, 2.85, 2.85, 3.07, 3.07, 3.07, 3.07, 3.19, 3.19, 3.19, 3.19]}, "next_atom_beyond_those_A": 4.24, "Voronoi_volume_A3": 15.6}, "nearest_atom_to_that_site_now_A": 2.52, "Ru_to_that_A": 3.21, "over_the_lowest_form_eV": {"r²SCAN": 0.3}}], "main_hops": [{"hop": 1, "between_forms": ["D", "D"], "atoms_that_move_A": [["Ru", 3.59]], "Ru_at_the_top": {"neighbours_A": {"Cu": [2.5, 2.5, 3.11, 3.11], "Al": [2.51, 2.51, 2.67, 2.9, 2.9]}, "next_atom_beyond_those_A": 3.16, "Voronoi_volume_A3": 17.0, "Bader_charge_e": -1.69, "moment_muB": 0.0}, "top_over_its_two_ends_eV": {"r²SCAN": [0.87, 0.87]}, "top_over_the_lowest_form_eV": {"r²SCAN": 1.18}}], "lowest_route_in_any_direction": {"hops_in_a_repeat": 6, "repeat_A": 4.8, "highest_hop": 1, "migration_barrier_eV": {"r²SCAN": 1.18, "PBEsol": 1.14, "RPBE": 0.99}}}], "at_the_boundary": [{"defect": "Ru in place of Al, with one Al vacancy", "searched": {"PET-MAD": {"starts": 696, "forms": 348, "paths": 713}, "r²SCAN": {"forms": 22, "paths": 11, "further_tops_looked_at": 7}}, "forms": [{"form": "A", "Ru": {"height_A": 0.0, "neighbours_A": {"Al": [2.55, 2.55, 2.6, 2.74, 2.74, 2.79, 2.8, 2.85, 2.89, 2.9], "Cu": [2.67, 2.72]}, "next_atom_beyond_those_A": 3.98, "Voronoi_volume_A3": 14.3, "from_the_nearest_Al_site_A": 0.09, "Bader_charge_e": -2.98, "moment_muB": 0.0}, "emptiest_Al_site_before_it_was_emptied": {"height_A": 0.0, "neighbours_A": {"Al": [2.66, 2.66, 2.85, 2.85, 2.99, 3.07, 3.07], "Cu": [2.83, 2.83, 2.83, 2.83]}, "next_atom_beyond_those_A": 3.35, "Voronoi_volume_A3": 17.2}, "nearest_atom_to_that_site_now_A": 1.97, "Ru_to_that_A": 3.15, "over_the_lowest_form_eV": {"r²SCAN": 0.0}}, {"form": "B", "Ru": {"height_A": 0.0, "neighbours_A": {"Al": [2.54, 2.55, 2.6, 2.73, 2.74, 2.82, 2.82, 2.83, 2.91, 2.92], "Cu": [2.65, 2.71]}, "next_atom_beyond_those_A": 3.97, "Voronoi_volume_A3": 14.3, "from_the_nearest_Al_site_A": 0.14, "Bader_charge_e": -2.97, "moment_muB": 0.0}, "emptiest_Al_site_before_it_was_emptied": {"height_A": 0.0, "neighbours_A": {"Al": [2.66, 2.66, 2.85, 2.85, 2.99, 3.07, 3.07], "Cu": [2.83, 2.83, 2.83, 2.83]}, "next_atom_beyond_those_A": 3.35, "Voronoi_volume_A3": 17.2}, "nearest_atom_to_that_site_now_A": 2.01, "Ru_to_that_A": 3.18, "over_the_lowest_form_eV": {"r²SCAN": 0.04}}, {"form": "C", "Ru": {"height_A": 0.0, "neighbours_A": {"Al": [2.54, 2.54, 2.65, 2.67, 2.77, 2.77, 2.79, 2.79, 2.88, 2.89], "Cu": [2.66, 2.67]}, "next_atom_beyond_those_A": 3.98, "Voronoi_volume_A3": 13.9, "from_the_nearest_Al_site_A": 0.03, "moment_muB": 0.0}, "emptiest_Al_site_before_it_was_emptied": {"height_A": 0.0, "neighbours_A": {"Cu": [2.38, 2.38, 2.38, 2.38]}, "next_atom_beyond_those_A": 2.66, "Voronoi_volume_A3": 13.7}, "nearest_atom_to_that_site_now_A": 1.98, "Ru_to_that_A": 3.09, "over_the_lowest_form_eV": {"r²SCAN": 0.13}}, {"form": "D", "Ru": {"height_A": 0.0, "neighbours_A": {"Al": [2.48, 2.6, 2.61, 2.66, 2.69, 2.69, 3.01, 3.26], "Cu": [2.86, 2.86, 3.06, 3.07]}, "next_atom_beyond_those_A": 3.63, "Voronoi_volume_A3": 15.9, "from_the_nearest_Al_site_A": 0.4, "Bader_charge_e": -2.42, "moment_muB": -0.0}, "emptiest_Al_site_before_it_was_emptied": {"height_A": 0.0, "neighbours_A": {"Cu": [2.54, 2.54], "Al": [2.64, 2.64, 2.88, 2.88, 2.88, 2.88, 2.95, 2.95, 3.07, 3.07, 3.07]}, "next_atom_beyond_those_A": 3.99, "Voronoi_volume_A3": 15.5}, "nearest_atom_to_that_site_now_A": 2.24, "Ru_to_that_A": 2.7, "over_the_lowest_form_eV": {"r²SCAN": 0.66}}, {"form": "E", "Ru": {"height_A": 2.52, "neighbours_A": {"Al": [2.4, 2.58, 2.6, 2.64, 2.65, 2.73, 2.75], "Cu": [2.76, 2.77, 3.03, 3.04]}, "next_atom_beyond_those_A": 3.39, "Voronoi_volume_A3": 14.8, "from_the_nearest_Al_site_A": 0.88, "moment_muB": 0.0}, "emptiest_Al_site_before_it_was_emptied": {"height_A": 1.51, "neighbours_A": {"Cu": [2.58, 2.58, 2.6, 2.6], "Al": [2.85, 2.88, 2.88, 2.88, 2.88, 3.03, 3.13, 3.13, 3.24, 3.25, 3.27]}, "next_atom_beyond_those_A": 4.25, "Voronoi_volume_A3": 15.9}, "nearest_atom_to_that_site_now_A": 2.57, "Ru_to_that_A": 3.36, "host_atoms_well_off_their_sites": 1, "over_the_lowest_form_eV": {"r²SCAN": 1.47}}, {"form": "F", "Ru": {"height_A": 1.84, "neighbours_A": {"Al": [2.34, 2.35, 2.39, 2.49, 2.54, 2.94], "Cu": [2.66, 2.69, 2.71, 2.73]}, "next_atom_beyond_those_A": 3.33, "Voronoi_volume_A3": 13.0, "from_the_nearest_Al_site_A": 1.75, "Bader_charge_e": -2.98, "moment_muB": 0.0}, "emptiest_Al_site_before_it_was_emptied": {"height_A": 1.51, "neighbours_A": {"Cu": [2.58, 2.58, 2.6, 2.6], "Al": [2.85, 2.88, 2.88, 2.88, 2.88, 3.03, 3.13, 3.13, 3.24, 3.25, 3.27]}, "next_atom_beyond_those_A": 4.25, "Voronoi_volume_A3": 15.9}, "nearest_atom_to_that_site_now_A": 2.28, "Ru_to_that_A": 3.98, "over_the_lowest_form_eV": {"r²SCAN": 2.25}}], "main_hops": [{"hop": 1, "between_forms": ["one that isn't listed", "one that isn't listed"], "atoms_that_move_A": [["Ru", 2.91], ["Al", 1.78]], "Ru_at_the_top": {"height_A": 0.0, "neighbours_A": {"Al": [2.46, 2.47, 2.47, 2.47, 2.57, 2.58], "Cu": [2.8, 2.8]}, "next_atom_beyond_those_A": 3.41, "Voronoi_volume_A3": 15.3, "Bader_charge_e": -2.9, "moment_muB": -0.0}, "top_over_the_lowest_form_eV": {"r²SCAN": 1.33}}, {"hop": 2, "between_forms": ["D", "A"], "atoms_that_move_A": [["Ru", 2.77], ["Al", 0.89]], "Ru_at_the_top": {"height_A": 0.0, "neighbours_A": {"Al": [2.48, 2.48, 2.48, 2.52, 2.63, 2.64], "Cu": [2.74, 2.74]}, "next_atom_beyond_those_A": 3.15, "Voronoi_volume_A3": 15.2, "moment_muB": -0.0}, "top_over_its_two_ends_eV": {"r²SCAN": [0.68, 1.35]}, "top_over_the_lowest_form_eV": {"r²SCAN": 1.35}}, {"hop": 3, "between_forms": ["F", "E"], "atoms_that_move_A": [["Ru", 2.58], ["Al", 1.62]], "Ru_at_the_top": {"height_A": 1.74, "neighbours_A": {"Al": [2.33, 2.39, 2.41, 2.51, 2.68, 2.77], "Cu": [2.56, 2.56, 2.85, 2.95]}, "next_atom_beyond_those_A": 3.3, "Voronoi_volume_A3": 13.4, "moment_muB": 0.0}, "top_over_its_two_ends_eV": {"r²SCAN": [0.29, 1.08]}, "top_over_the_lowest_form_eV": {"r²SCAN": 2.55}}], "lowest_route_along_[001]": {"hops_in_a_repeat": 8, "repeat_A": {"[001]": 4.8, "[1-30]": 0.0}, "highest_hop": 2, "migration_barrier_eV": {"r²SCAN": 1.35, "PBEsol": 1.26, "RPBE": 0.97}}, "lowest_route_along_[1-30]": {"hops_in_a_repeat": 25, "repeat_A": {"[001]": 2.4, "[1-30]": 9.49}, "highest_hop": 3, "migration_barrier_eV": {"r²SCAN": 2.55, "PBEsol": 2.51, "RPBE": 2.0}}}], "result": {"in the perfect crystal": {"migration_barrier_eV": {"r²SCAN": 1.18, "PBEsol": 1.14, "RPBE": 0.99}}, "along [001]": {"migration_barrier_eV": {"r²SCAN": 1.35, "PBEsol": 1.26, "RPBE": 0.97}}, "along [1-30]": {"migration_barrier_eV": {"r²SCAN": 2.55, "PBEsol": 2.51, "RPBE": 2.0}}, "segregation_energy_eV_negative_if_bound": {"r²SCAN": -1.77, "PBEsol": -1.65, "RPBE": -1.55}, "easiest_top_over_the_lowest_state_in_the_perfect_crystal_eV": {"r²SCAN": -0.42, "PBEsol": -0.39, "RPBE": -0.57}, "easiest_direction_less_the_perfect_crystal_eV": {"r²SCAN": 0.17, "PBEsol": 0.12, "RPBE": -0.02}, "agreement": "In r²SCAN and PBEsol the migration barrier is higher along the boundary. In RPBE the difference is within 0.05 eV of zero. They span 0.19 eV, or 112% of the largest.", "with_the_segregation_energy_counted": {"about": "That difference plus the segregation energy is the change in the activation energy of the flux that this defect carries, while it's dilute and in equilibrium with the perfect crystal. A strongly bound one soon fills its sites, and then gains less. Another defect may carry more.", "easiest_direction_less_the_perfect_crystal_eV": {"r²SCAN": -1.6, "PBEsol": -1.53, "RPBE": -1.56}, "agreement": "The methods agree on the sign. In r²SCAN, PBEsol and RPBE that flux has a lower activation energy along the boundary. They span 0.07 eV, or 4% of the largest."}, "log10_rates": {"about": "The common logarithm of (kT/h) exp(−E/kT), per second, with that migration barrier as E. The prefactor is assumed, and entropies and correlation are left out, so it may be off by a few powers of ten. It's for a defect that is already there.", "at_100_C": {"easiest direction": {"r²SCAN": -5.3, "PBEsol": -4.1, "RPBE": -0.2, "spread": 5.1}, "perfect crystal": {"r²SCAN": -3.0, "PBEsol": -2.5, "RPBE": -0.5, "spread": 2.5}}, "at_400_C": {"easiest direction": {"r²SCAN": 3.0, "PBEsol": 3.7, "RPBE": 5.9, "spread": 2.9}, "perfect crystal": {"r²SCAN": 4.3, "PBEsol": 4.6, "RPBE": 5.7, "spread": 1.4}}}}, "structures": {"of": "Ru in place of Al, with one Al vacancy, at the boundary, relaxed in r²SCAN", "cell_A": [[9.5995, 0.0, 0.0], [-2.3999, 9.4891, 0.0], [0.0, 0.0, 26.7024]], "boundary_at_z_A": 13.35, "symbols": "Cu Cu Cu Cu Cu Cu Cu Cu Cu Cu Cu Cu Al Al Al Al Al Al Al Al Al Al Al Al Al Al Al Al Cu Cu Cu Cu Cu Cu Cu Cu Cu Cu Cu Cu Cu Cu Cu Cu Cu Cu Cu Cu Cu Cu Cu Cu Cu Cu Cu Cu Cu Cu Cu Cu Cu Cu Cu Cu Cu Cu Cu Cu Cu Cu Cu Cu Al Al Al Al Al Al Al Al Al Al Al Al Al Al Al Al Al Al Al Al Al Al Al Al Al Al Al Al Al Al Al Al Al Al Al Al Al Al Al Al Al Al Al Al Al Al Al Al Al Al Al Al Al Al Al Al Al Al Al Al Al Al Al Al Al Al Al Al Al Al Al Al Al Al Al Al Al Al Al Al Al Al Al Al Al Al Al Al Al Al Al Al Al Al Ru", "lowest_form_A": [[1.2, 1.06, 0.0], [3.6, 1.06, 0.0], [5.97, 4.74, 1.99], [3.63, 4.74, 1.99], [3.63, 4.74, 24.72], [5.97, 4.74, 24.72], [6.0, 1.06, 0.0], [8.4, 1.06, 0.0], [10.77, 4.74, 1.99], [8.43, 4.74, 1.99], [8.43, 4.74, 24.72], [10.77, 4.74, 24.72], [4.8, 6.38, 0.0], [4.8, 3.39, 0.0], [2.4, 5.23, 0.0], [2.4, 8.3, 0.0], [4.8, 8.8, 1.51], [2.4, 2.55, 1.64], [2.4, 2.55, 25.06], [4.8, 8.8, 25.19], [9.6, 6.38, 0.0], [9.6, 3.39, 0.0], [7.2, 5.23, 0.0], [7.2, 8.3, 0.0], [9.6, 8.8, 1.51], [7.2, 2.55, 1.64], [7.2, 2.55, 25.06], [9.6, 8.8, 25.19], [5.99, 8.56, 3.8], [3.6, 8.56, 3.8], [1.2, 2.83, 5.75], [3.6, 2.83, 5.74], [3.58, 6.66, 7.64], [5.98, 6.65, 7.65], [3.59, 0.9, 9.55], [1.21, 0.9, 9.61], [3.55, 4.74, 11.31], [1.18, 4.72, 11.34], [6.02, 8.39, 13.35], [3.61, 8.24, 13.36], [1.17, 4.72, 15.37], [3.55, 4.74, 15.39], [1.2, 0.9, 17.1], [3.58, 0.9, 17.15], [5.98, 6.65, 19.06], [3.58, 6.66, 19.07], [3.59, 2.83, 20.96], [1.19, 2.83, 20.96], [3.6, 8.56, 22.91], [5.99, 8.56, 22.91], [10.79, 8.56, 3.8], [8.4, 8.56, 3.8], [6.0, 2.83, 5.74], [8.39, 2.83, 5.75], [8.38, 6.64, 7.66], [10.78, 6.65, 7.64], [8.39, 0.91, 9.6], [6.0, 0.92, 9.54], [8.33, 4.66, 11.49], [5.95, 4.68, 11.49], [10.83, 8.27, 13.35], [8.42, 8.42, 13.35], [5.94, 4.68, 15.21], [8.32, 4.66, 15.21], [6.0, 0.92, 17.16], [8.38, 0.91, 17.11], [10.78, 6.64, 19.06], [8.37, 6.65, 19.05], [8.39, 2.83, 20.95], [6.0, 2.84, 20.96], [8.4, 8.56, 22.9], [10.79, 8.56, 22.91], [4.8, 0.73, 2.25], [2.4, 6.95, 2.28], [4.8, 3.12, 3.52], [4.8, 6.3, 3.63], [2.4, 1.31, 4.08], [2.4, 4.5, 4.22], [2.39, 6.94, 5.4], [4.8, 0.6, 5.47], [4.79, 5.08, 6.02], [4.8, 8.28, 6.06], [2.39, 1.2, 7.31], [2.39, 4.4, 7.36], [2.39, 8.88, 7.89], [4.79, 2.54, 7.98], [4.78, 4.98, 9.17], [4.78, 8.19, 9.28], [2.41, 3.16, 9.75], [2.37, 6.39, 9.87], [4.8, 2.43, 11.12], [2.42, 8.79, 11.15], [4.8, 6.88, 11.7], [2.55, 0.68, 11.92], [2.39, 5.9, 13.35], [4.27, 3.71, 13.35], [2.54, 0.67, 14.79], [4.8, 6.88, 15.01], [2.41, 8.8, 15.56], [4.79, 2.42, 15.58], [2.37, 6.38, 16.84], [2.4, 3.16, 16.96], [4.78, 8.18, 17.42], [4.78, 4.98, 17.54], [4.79, 2.54, 18.72], [2.38, 8.88, 18.81], [2.38, 4.4, 19.34], [2.39, 1.19, 19.39], [4.79, 8.28, 20.64], [4.78, 5.08, 20.68], [4.8, 0.6, 21.24], [2.38, 6.94, 21.31], [2.4, 4.5, 22.48], [2.39, 1.31, 22.62], [4.8, 6.3, 23.07], [4.8, 3.12, 23.18], [2.4, 6.95, 24.43], [4.8, 0.73, 24.45], [9.6, 0.73, 2.25], [7.2, 6.95, 2.28], [9.6, 3.12, 3.53], [9.6, 6.3, 3.63], [7.2, 1.3, 4.09], [7.2, 4.5, 4.22], [7.19, 6.93, 5.4], [9.59, 0.59, 5.48], [9.58, 5.08, 6.02], [9.58, 8.28, 6.07], [7.2, 1.19, 7.3], [7.18, 4.4, 7.39], [7.2, 8.89, 7.91], [9.6, 2.53, 7.99], [9.55, 4.97, 9.17], [9.6, 8.16, 9.31], [7.15, 3.18, 9.79], [7.16, 6.3, 9.9], [9.59, 2.51, 11.04], [7.21, 8.72, 11.11], [9.56, 6.86, 11.74], [7.14, 0.62, 11.89], [6.97, 3.14, 13.35], [7.16, 6.07, 13.35], [9.79, 3.86, 13.35], [9.6, 1.11, 13.35], [7.14, 0.62, 14.82], [9.56, 6.86, 14.97], [7.21, 8.72, 15.59], [9.59, 2.51, 15.66], [7.16, 6.3, 16.8], [7.14, 3.18, 16.92], [9.59, 8.16, 17.4], [9.54, 4.97, 17.54], [9.6, 2.53, 18.71], [7.19, 8.89, 18.79], [7.18, 4.4, 19.31], [7.2, 1.18, 19.4], [9.58, 8.28, 20.63], [9.58, 5.08, 20.68], [9.59, 0.59, 21.22], [7.19, 6.93, 21.3], [7.2, 4.5, 22.48], [7.2, 1.31, 22.62], [9.6, 6.3, 23.07], [9.6, 3.12, 23.17], [7.2, 6.95, 24.42], [9.6, 0.73, 24.45], [4.89, 1.18, 13.35]], "top_of_the_easiest_route_A": [[1.2, 1.06, 0.0], [3.6, 1.06, 0.0], [5.97, 4.74, 1.99], [3.63, 4.74, 1.99], [3.63, 4.74, 24.72], [5.97, 4.74, 24.72], [6.0, 1.06, 0.0], [8.4, 1.06, 0.0], [10.77, 4.74, 1.99], [8.43, 4.74, 1.99], [8.43, 4.74, 24.72], [10.77, 4.74, 24.72], [4.8, 6.38, 0.0], [4.8, 3.39, 0.0], [2.4, 5.23, 0.0], [2.4, 8.3, 0.0], [4.8, 8.8, 1.51], [2.4, 2.55, 1.64], [2.4, 2.55, 25.06], [4.8, 8.8, 25.19], [9.6, 6.38, 0.0], [9.6, 3.39, 0.0], [7.2, 5.23, 0.0], [7.2, 8.3, 0.0], [9.6, 8.8, 1.51], [7.2, 2.55, 1.64], [7.2, 2.55, 25.06], [9.6, 8.8, 25.19], [5.99, 8.56, 3.79], [3.6, 8.56, 3.8], [1.19, 2.83, 5.74], [3.59, 2.83, 5.75], [3.57, 6.66, 7.61], [5.98, 6.66, 7.62], [3.58, 0.93, 9.59], [1.21, 0.93, 9.6], [3.54, 4.78, 11.3], [1.16, 4.75, 11.35], [5.97, 8.35, 13.35], [3.56, 8.3, 13.36], [1.16, 4.75, 15.35], [3.54, 4.78, 15.41], [1.2, 0.93, 17.1], [3.57, 0.92, 17.12], [5.98, 6.66, 19.09], [3.57, 6.66, 19.1], [3.59, 2.83, 20.95], [1.18, 2.83, 20.96], [3.6, 8.56, 22.9], [5.99, 8.57, 22.91], [10.79, 8.56, 3.8], [8.4, 8.56, 3.8], [5.99, 2.84, 5.76], [8.38, 2.83, 5.76], [8.38, 6.65, 7.65], [10.77, 6.65, 7.62], [8.38, 0.92, 9.56], [5.97, 0.96, 9.62], [8.36, 4.65, 11.57], [5.99, 4.75, 11.36], [10.78, 8.45, 13.35], [8.4, 8.51, 13.35], [5.99, 4.75, 15.34], [8.36, 4.65, 15.12], [5.97, 0.95, 17.09], [8.38, 0.92, 17.14], [10.77, 6.64, 19.08], [8.38, 6.65, 19.06], [8.38, 2.83, 20.94], [5.99, 2.84, 20.95], [8.4, 8.56, 22.9], [10.79, 8.56, 22.91], [4.8, 0.73, 2.25], [2.4, 6.95, 2.28], [4.8, 3.12, 3.53], [4.8, 6.3, 3.62], [2.4, 1.31, 4.09], [2.4, 4.49, 4.22], [2.38, 6.93, 5.38], [4.8, 0.6, 5.48], [4.78, 5.08, 6.01], [4.79, 8.3, 6.06], [2.39, 1.2, 7.32], [2.38, 4.41, 7.34], [2.35, 8.9, 7.91], [4.78, 2.55, 8.0], [4.78, 5.01, 9.13], [4.77, 8.26, 9.14], [2.38, 3.19, 9.73], [2.35, 6.4, 9.84], [4.79, 2.45, 11.26], [2.33, 8.78, 11.16], [4.78, 7.07, 11.48], [2.49, 1.0, 11.97], [2.19, 6.02, 13.35], [4.73, 5.2, 13.35], [2.48, 1.0, 14.73], [4.78, 7.06, 15.22], [2.32, 8.78, 15.55], [4.78, 2.45, 15.45], [2.35, 6.4, 16.87], [2.37, 3.19, 16.97], [4.77, 8.26, 17.57], [4.77, 5.0, 17.57], [4.77, 2.55, 18.7], [2.34, 8.9, 18.79], [2.38, 4.41, 19.36], [2.38, 1.2, 19.38], [4.79, 8.3, 20.65], [4.78, 5.08, 20.7], [4.79, 0.6, 21.22], [2.38, 6.93, 21.32], [2.39, 4.49, 22.48], [2.4, 1.31, 22.62], [4.8, 6.3, 23.08], [4.8, 3.12, 23.17], [2.4, 6.95, 24.43], [4.8, 0.73, 24.45], [9.6, 0.73, 2.25], [7.2, 6.95, 2.28], [9.59, 3.12, 3.52], [9.6, 6.3, 3.62], [7.2, 1.31, 4.09], [7.2, 4.5, 4.22], [7.19, 6.94, 5.39], [9.59, 0.59, 5.47], [9.57, 5.08, 6.01], [9.58, 8.29, 6.06], [7.17, 1.2, 7.33], [7.17, 4.4, 7.41], [7.21, 8.9, 7.9], [9.6, 2.55, 7.99], [9.55, 4.98, 9.18], [9.58, 8.16, 9.32], [7.17, 3.18, 9.82], [7.2, 6.34, 9.87], [9.55, 2.52, 11.05], [7.23, 8.79, 11.12], [9.56, 6.9, 11.75], [7.12, 0.62, 11.86], [6.71, 3.12, 13.35], [7.28, 6.12, 13.35], [10.7, 3.34, 13.35], [9.4, 1.08, 13.36], [7.12, 0.62, 14.85], [9.55, 6.9, 14.96], [7.22, 8.78, 15.58], [9.54, 2.52, 15.66], [7.21, 6.34, 16.84], [7.17, 3.18, 16.9], [9.59, 8.16, 17.38], [9.55, 4.98, 17.53], [9.59, 2.54, 18.72], [7.21, 8.9, 18.81], [7.17, 4.4, 19.3], [7.17, 1.2, 19.38], [9.59, 8.29, 20.64], [9.57, 5.08, 20.69], [9.59, 0.59, 21.23], [7.19, 6.94, 21.31], [7.2, 4.5, 22.48], [7.19, 1.31, 22.61], [9.6, 6.3, 23.08], [9.59, 3.12, 23.18], [7.2, 6.95, 24.42], [9.6, 0.73, 24.46], [3.56, 2.97, 13.36]]}, "run_times": ["search for forms and paths on the learned potential PET-MAD (167 atoms): 10,735 s on 16 vCPUs (AMD EPYC 9755).", "r²SCAN relaxations of forms, paths and saddles in the DFT code, 14 runs (167 atoms): 19 to 150 s each on one H100.", "force constants on the learned potential PET-MAD, from which DFT's optimiser starts, 12 runs (167 atoms): 62 to 231 s each on 8 vCPUs (AMD EPYC 9755).", "search for forms and paths on the learned potential PET-MAD, 10 runs (95 to 167 atoms): 2 to 735 s each on 8 vCPUs (AMD EPYC, AMD EPYC 9755).", "r²SCAN single point, with a search for lower electronic states, in the DFT code, 15 runs (95 to 168 atoms): 19 to 43 s each on one H100.", "PBEsol stresses of the perfect crystal, for its lattice, in the DFT code (6 atoms): 51 s on 16 vCPUs (AMD EPYC).", "PBEsol single point, with a search for lower electronic states, in the DFT code, 9 runs (95 to 168 atoms): 14 to 26 s each on one H100.", "RPBE stresses of the perfect crystal, for its lattice, in the DFT code (6 atoms): 49 s on 16 vCPUs (AMD EPYC).", "RPBE single point, with a search for lower electronic states, in the DFT code, 9 runs (95 to 168 atoms): 15 to 24 s each on one H100.", "r²SCAN relaxations of forms, paths and saddles in the DFT code, 11 runs (95 atoms): 242 to 1,584 s each on 8 vCPUs (AMD EPYC, AMD EPYC 9755, Intel Xeon).", "r²SCAN single point, with a search for lower electronic states, in the DFT code (96 atoms): 247 s on 8 vCPUs (AMD EPYC).", "PBEsol single point, with a search for lower electronic states, in the DFT code (96 atoms): 120 s on 8 vCPUs (AMD EPYC).", "RPBE single point, with a search for lower electronic states, in the DFT code (96 atoms): 129 s on 8 vCPUs (AMD EPYC)."]}